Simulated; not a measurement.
{"formula": "Sr2ZnSbP", "space_group": "Cmc2_1", "property": "large polarons", "method": {"name": "r²SCAN+rVV10, by Fröhlich's model and Feynman's solution of it, from the band masses, the Born charges and the vibrations at Γ, with the response to a field in r²SCAN", "program": "dft", "known_error": "In our tests on six simple semiconductors and halides, the electrons' coupling lay within 20% of the value that follows from measurements in five (listed by Devreese, arXiv:cond-mat/0004497) and was half of it in CuCl (whose measured phonon we took from memory), and holes, edges of d or f bands and compounds of Pb, Bi or Po weren't tested."}, "notes": ["Spin–orbit coupling is left out. Where an edge is made of the levels of Sb, other than s levels, it can change that carrier's mass severalfold, and the other values change with the mass.", "Masses are in electron masses, at the polar phonons' energy from each band edge, and α is the Fröhlich coupling. The model leaves out short-range forces, which can trap a carrier whatever its α.", "Here k is in the reciprocal vectors of the cell that is given."], "caution": "Some of these results are doubtful; see the notes after them.", "values": {"electron_frohlich_coupling": 0.993, "electron_polaron_binding_meV": 25, "electron_polaron_mass_m_e": 0.68, "hole_frohlich_coupling": 0.691, "hole_polaron_binding_meV": 17, "hole_polaron_mass_m_e": 0.26, "mean_longitudinal_polar_phonon_meV": 24}, "structure": {"cell": {"a": 4.351, "b": 18.385, "c": 7.192}, "sites": [["Sr", "4a", 0, 0.0115, 0], ["Sr", "4a", 0, 0.1925, 0.2413], ["Zn", "4a", 0, 0.3741, 0.0696], ["Sb", "4a", 0, 0.1657, 0.7455], ["P", "4a", 0, 0.4282, 0.7765]], "relaxed_in": "r²SCAN+rVV10", "starting_structure": "a calculated one, made by putting other elements into a structure from the Materials Project or the Crystallography Open Database and relaxing it with the learned potential PET-OMat"}, "ground_state": {"method": "r²SCAN+rVV10", "program": "dft", "energy_above_hull_meV_per_atom": 0, "magnetic_order": "none"}, "notes_on_the_results": {"notes": ["ε∞ is 8.68 and ε₀ is 15.7, and 1/ε∞ − 1/ε₀, as a mean over directions, is 0.0518. The longitudinal polar modes that screen most lie between 13 and 40 meV. One mean stands for them only roughly.", "Electrons, at a point near k = (0.49, 0, 0): the conductivity mass is 0.56, and α uses ⟨√m⟩² = 0.62. Summed over the polar modes, α is 0.99, and with a mean phonon of 25 meV the length √(ħ/2mω) is 15.8 Å. The polaron is bound by 24.7 meV, and its mass is 0.68. With the band's anisotropy, the coupling is taken to add to the polaron's mass as α = 1.11 would in a round band. By direction and band, the masses run from about 0.39 to 1.9 or more, so one mass stands for them only roughly.", "Holes, at Γ: the conductivity mass is 0.23, and α uses ⟨√m⟩² = 0.28. Summed over the polar modes, α is 0.69, and with a mean phonon of 24 meV the length √(ħ/2mω) is 23.6 Å. The polaron is bound by 16.8 meV, and its mass is 0.26. With the band's anisotropy, the coupling is taken to add to the polaron's mass as α = 0.83 would in a round band. By direction and band, the masses run from about 0.10 to 0.60 or more, so one mass stands for them only roughly.", "With so narrow a calculated gap, ε∞ and a light band's mass can be far off, and the polarons' values with them.", "The remaining notes are on the crystal's structure and ground state.", "In r²SCAN+rVV10, a gap as narrow as this crystal's is often half the real one, or less."]}, "run_times": {"this_property": ["r²SCAN+rVV10 finite-difference Γ-point phonons with their ground state (10 atoms, 120 k-points): 3.6 min on 16 vCPUs (Intel Xeon).", "r²SCAN DFPT permittivity and Born charges with their ground state (10 atoms, 120 k-points, 720-point k-mesh for the density and further k-points of its own for the field's response): 3.6 min on 16 vCPUs (AMD EPYC).", "r²SCAN+rVV10 single point with band energies, 2 runs (10 atoms, 120 k-points): 13 s (bands at 56 k-points) and 31 s (bands at 98 k-points) on 16 vCPUs (Intel Xeon).", "Together these used 2.1 vCPU-hours."]}}